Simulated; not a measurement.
{"formula": "Ca2AuGe", "space_group": "P4/mmm", "property": "Bader charges", "method": {"name": "r²SCAN, with Bader's analysis of the density", "program": "our DFT code", "known_error": "In our tests on over 100 crystals, our DFT code's and VASP's mean charges of an element differed by 0.01 e in the median, and by about 0.3 e at most, in perchlorates, where our DFT code's match a calculation with all the electrons."}, "notes": ["A Bader charge is not an oxidation state: in a salt it's usually smaller, and in an alloy it also counts how the atoms share the space.", "Our own script averages the atoms' charges, and gives any maximum of the density on a bond between two like atoms of a non-metal or metalloid to those atoms.", "Electrons between the atoms, as in an electride, count as an atom's unless the density has a maximum there.", "The values leave out spin–orbit coupling."], "structure": {"cell": {"a": 5.224, "c": 3.452}, "sites": [["Ca", "2e", 0, 0.5, 0.5], ["Au", "1a", 0, 0, 0], ["Ge", "1c", 0.5, 0.5, 0]], "relaxed_in": "r²SCAN", "starting_structure": "a calculated one from the Alexandria database"}, "values": {"mean_charges_e": {"Ca": 1.37, "Au": -1.29, "Ge": -1.46}, "mean_basin_volumes_Å3": {"Ca": 13.9, "Au": 32.7, "Ge": 33.6}}, "ground_state": {"method": "r²SCAN", "program": "our DFT code", "energy_above_hull_meV_per_atom": 78, "magnetic_order": "none"}, "run_times": {"this_property": ["Our DFT code, r²SCAN single point with Bader charges (4 atoms, 2,106 k-points): 25 s on 4 vCPUs (Intel Xeon)."]}}